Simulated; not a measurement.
{"formula": "Ca3TeO4Br2", "space_group": "Amm2", "property": "Bader charges", "method": {"name": "r²SCAN, with Bader's analysis of the density", "program": "our DFT code", "known_error": "In our tests on over 100 crystals, our DFT code's and VASP's mean charges of an element differed by 0.01 e in the median, and by about 0.3 e at most, in perchlorates, where our DFT code's match a calculation with all the electrons."}, "notes": ["A Bader charge is not an oxidation state: in a salt it's usually smaller, and in an alloy it also counts how the atoms share the space.", "Our own script averages the atoms' charges, and gives any maximum of the density on a bond between two like atoms of a non-metal or metalloid to those atoms.", "The values leave out spin–orbit coupling.", "The remaining notes are on the crystal's structure and ground state.", "The gap in r²SCAN is typically 20 to 30% too narrow, by our tests."], "values": {"mean_charges_e": {"Ca": 1.6, "Te": 2.3, "Br": -0.83, "O": -1.36}, "mean_basin_volumes_Å3": {"Ca": 13.2, "Te": 18.6, "Br": 37.7, "O": 14.4}}, "structure": {"cell": {"a": 5.499, "b": 5.511, "c": 12.599}, "sites": [["Ca", "2a", 0, 0, 0], ["Ca", "2a", 0, 0, 0.325], ["Ca", "2b", 0.5, 0, 0.504], ["Te", "2b", 0.5, 0, 0.8449], ["Br", "2a", 0, 0, 0.637], ["Br", "2b", 0.5, 0, 0.1494], ["O", "8f", 0.2655, 0.2346, 0.9059]], "relaxed_in": "r²SCAN", "starting_structure": "a calculated one, made by putting other elements into a structure from the Materials Project or the Crystallography Open Database and relaxing it with the learned potential PET-OMat"}, "ground_state": {"method": "r²SCAN", "program": "our DFT code", "energy_above_hull_meV_per_atom": 0, "magnetic_order": "none"}, "run_times": {"this_property": ["Our DFT code, r²SCAN single point with Bader charges (10 atoms, 200 k-points): 26 s on 4 vCPUs (Intel Xeon)."]}}